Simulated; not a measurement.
{"formula": "SrZnZr2N4", "space_group": "Cmcm", "property": "elastic stiffness", "method": {"name": "r²SCAN, from the stresses under strains of about 1% with the atoms relaxed, at 0 K", "program": "dft", "known_error": "In our tests of r²SCAN on semiconductors and insulators without moments, the bulk modulus was typically 6% from the measured one (167 crystals), and the shear modulus 4%, mostly too high (57)."}, "notes": ["The constants are the independent ones, in Voigt's notation, with x along a and y in the plane of a and b.", "The first three moduli are a polycrystal's, as Hill's means of Reuss's and Voigt's bounds, and they give the sound speeds and the Debye temperature. The hydrostatic bulk modulus is a single crystal's, in the limit of zero pressure. The minimum conductivity is Cahill's estimate of what vibrations alone would carry in the same solid fully disordered, at high temperature, and isn't the crystal's.", "An elastically stable crystal can still have unstable vibrations."], "values": {"bulk_modulus_GPa": 166, "shear_modulus_GPa": 102, "young_modulus_GPa": 253, "poisson_ratio": 0.25, "elastically_stable": true, "elastic_constants_GPa": {"C11": 375, "C12": 76.1, "C13": 78.0, "C22": 336, "C23": 85.9, "C33": 309, "C44": 89.7, "C55": 106, "C66": 68.1}, "density_g_per_cm3": 6.13, "hydrostatic_bulk_modulus_GPa": 166, "bulk_modulus_bounds_GPa": [166, 167], "shear_modulus_bounds_GPa": [98.4, 105], "universal_anisotropy_index": 0.33, "bulk_over_shear_modulus": 1.64, "young_moduli_along_x_y_z_GPa": [346, 304, 278], "linear_compressibilities_along_x_y_z_per_TPa": [1.8, 2.0, 2.23], "longitudinal_sound_speed_km_per_s": 7.02, "transverse_sound_speed_km_per_s": 4.07, "mean_sound_speed_km_per_s": 4.52, "debye_temperature_K": 568, "minimum_lattice_thermal_conductivity_W_per_m_K": 1.5}, "structure": {"cell": {"a": 3.337, "b": 11.156, "c": 11.393}, "sites": [["Sr", "4c", 0, 0.1013, 0.25], ["Zn", "4c", 0, 0.835, 0.25], ["Zr", "8f", 0, 0.366, 0.0504], ["N", "4a", 0, 0, 0], ["N", "4c", 0, 0.4302, 0.25], ["N", "8f", 0, 0.2589, 0.6032]], "relaxed_in": "r²SCAN", "starting_structure": "a calculated one from the Alexandria database"}, "ground_state": {"method": "r²SCAN", "program": "dft", "energy_above_hull_meV_per_atom": 0, "magnetic_order": "none"}, "notes_on_the_results": {"notes": ["The remaining notes are on the crystal's structure and ground state.", "At its size, the gap in r²SCAN is typically 20 to 40% too narrow, by our tests, and can be under half the real one."]}, "run_times": {"this_property": ["r²SCAN relaxation in a fixed cell for the elastic constants, 7 runs (16 atoms, 240 k-points): from 10 s (1 step) to 34 s (6 steps) on 16 vCPUs (AMD EPYC), summing to 2.7 min.", "r²SCAN single point for the elastic constants (16 atoms, 240 k-points): 20 s on 4 vCPUs (AMD EPYC).", "Together these used 44 vCPU-minutes."]}}